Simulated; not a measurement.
{"formula": "Tl4SeClF", "space_group": "P2_1/m", "property": "electric field gradients and quadrupole couplings", "method": {"name": "r²SCAN+rVV10", "program": "dft", "known_error": "In our tests on 74 crystals, 83 quadrupole couplings of various elements lay typically 10% from the measured ones, and within 25% four times in five, though small ones can be far off."}, "notes": ["The gradients are for atoms at rest. Vzz is the tensor's principal value of largest size. A coupling is the size of eQVzz/h, for the isotope's tabulated quadrupole moment Q (Stone, IAEA, INDC(NDS)-0833, 2021). A site's number counts its element's sites in the structure's order.", "Spin–orbit coupling is left out, which can move the gradients at and beside Tl. In our tests it moved some heavy elements' by next to nothing, and Bi's in Bi₂Se₃ by over half.", "We haven't compared a gradient at Tl1, Tl2 and Tl3 with measurement, so the known error doesn't cover it.", "The remaining notes are on the crystal's structure and ground state.", "Without spin–orbit coupling, the gap in r²SCAN+rVV10 of a halide of Tl or Pb is typically about 10% too narrow.", "With spin–orbit coupling a gap in r²SCAN+rVV10 is usually too narrow, so it needn't be nearer the real one than the gap without."], "caution": "Some of these results are doubtful; see the notes after them.", "values": {"sites": {"Tl1": {"Vzz_1e21_V_per_m2": -21.4, "asymmetry": 0.3}, "Tl2": {"Vzz_1e21_V_per_m2": 23.0, "asymmetry": 0.99}, "Tl3": {"Vzz_1e21_V_per_m2": -5.4, "asymmetry": 0.76}, "Se": {"Vzz_1e21_V_per_m2": 3.06, "asymmetry": 0.77}, "Cl": {"Vzz_1e21_V_per_m2": -1.53, "asymmetry": 0.1, "Vzz_axis": "at 53° to its shortest bond (to Tl)", "isotope": "35Cl", "quadrupole_coupling_size_MHz": 3.02, "highest_NQR_line_MHz": 1.51}, "F": {"Vzz_1e21_V_per_m2": -1.74, "asymmetry": 0.38}}}, "structure": {"cell": {"a": 6.841, "b": 6.874, "c": 9.002, "beta": 110.56}, "sites": [["Tl", "2e", 0.0877, 0.25, 0.4109], ["Tl", "2e", 0.0916, 0.25, 0.8802], ["Tl", "4f", 0.4393, 0.013, 0.248], ["Se", "2e", 0.7498, 0.25, 0.5471], ["Cl", "2e", 0.7382, 0.25, 0.0744], ["F", "2e", 0.3028, 0.25, 0.7103]], "relaxed_in": "r²SCAN+rVV10", "starting_structure": "a calculated one from the Alexandria database"}, "ground_state": {"method": "r²SCAN+rVV10", "program": "dft", "energy_above_hull_meV_per_atom": 59, "magnetic_order": "none"}, "notes_on_the_results": {"notes": ["By Löwdin's projections, Cl's p orbital along the axis of Vzz holds 1.84 electrons, and the two across it 1.81 each on average. These counts move charge from anions to cations, so they compare only between sites with like neighbours, and to about 0.03 electron. In our tests an imbalance of under 0.2 electron followed the gradient poorly.", "Where the asymmetry is near 1, Vzz's sign and axis say little."]}, "run_times": {"this_property": ["r²SCAN+rVV10 single point with electric field gradients (14 atoms, 96 k-points): 15 s on 16 vCPUs (Intel Xeon).", "r²SCAN+rVV10 single point (14 atoms, 96 k-points): 8 s on 16 vCPUs (AMD EPYC).", "Together these used 6.1 vCPU-minutes."]}}